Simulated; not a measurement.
{"formula": "CrV(PO4)2F2", "space_group": "P-1", "property": "Bader charges", "method": {"name": "r²SCAN+U (U = 1 eV on Cr and 1 eV on V), with Bader's analysis of the density", "program": "our DFT code", "known_error": "In our tests on over 100 crystals, our DFT code's and VASP's mean charges of an element differed by 0.01 e in the median, and by about 0.3 e at most, in perchlorates, where our DFT code's match a calculation with all the electrons."}, "notes": ["Sites are numbered by element in the order of the structure's list, and are given only where an element's atoms differ by 0.05 e or more.", "A Bader charge is not an oxidation state: in a salt it's usually smaller, and in an alloy it also counts how the atoms share the space.", "Our own script averages the atoms' charges, and gives any maximum of the density on a bond between two like atoms of a non-metal or metalloid to those atoms.", "The remaining notes are on the crystal's structure and ground state.", "In our tests on oxides, the gap in r²SCAN with a U missed measured ones by 0.5 eV on average, and was about as often too wide as too narrow.", "r²SCAN+U can choose the wrong magnetic order, or give one to a crystal that really has none."], "caution": "The crystal's structure or ground state is in some doubt; see the notes after the results.", "structure": {"cell": {"a": 5.024, "b": 5.155, "c": 7.194, "alpha": 110.24, "beta": 107.73, "gamma": 93.76}, "sites": [["Cr", "1a", 0, 0, 0], ["V", "1h", 0.5, 0.5, 0.5], ["P", "2i", 0.0838, 0.3736, 0.7486], ["O", "2i", 0.1484, 0.1385, 0.8236], ["O", "2i", 0.1646, 0.6648, 0.9207], ["O", "2i", 0.2471, 0.3665, 0.5943], ["O", "2i", 0.2399, 0.6855, 0.3858], ["F", "2i", 0.3539, 0.1865, 0.2428]], "relaxed_in": "r²SCAN+U (U = 1 eV on Cr and 1 eV on V)", "starting_structure": "a calculated one from the Materials Project"}, "values": {"mean_charges_e": {"Cr": 2.05, "V": 2.52, "P": 3.9, "O": -1.38, "F": -0.66}, "charges_of_unlike_sites_e": {"O1": -1.45, "O2": -1.45, "O3": -1.31, "O4": -1.31}, "mean_basin_volumes_Å3": {"Cr": 7.6, "V": 6.1, "P": 2.8, "O": 14.8, "F": 12.9}}, "ground_state": {"method": "r²SCAN+U", "program": "our DFT code", "energy_above_hull_meV_per_atom": 49, "magnetic_order": "ferromagnetic", "kind_of_order_is_decided_in_this_method": false}, "notes_on_the_results": {"notes": ["The remaining notes are on the crystal's structure and ground state.", "The magnetic order is undecided, since the lowest states are too close to rank with confidence.", "The gap depends on the order: in r²SCAN+U and on the same k-points, another state, with opposed spins and no net moment, has a gap that is 0.09 eV wider."]}, "run_times": {"this_property": ["Our DFT code, r²SCAN+U single point with Bader charges (14 atoms, 300 k-points, spin-polarised): 42 s on 16 vCPUs (AMD EPYC)."]}}